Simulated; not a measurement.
{"formula": "Ca2Mg3Cd", "space_group": "P6_3/mmc", "property": "relaxed structure and formation energy", "method": {"name": "r²SCAN", "program": "dft", "known_error": "On alloys and other crystals with few anions or none in our tests, it missed measured formation enthalpies by 0.05 eV per atom and volumes by 1.5% on average. Its competing phases and elements may have used any of our builds. Put on one zero, their energies agreed within 0.13 meV per atom in nine of ten, but about one magnetic run in fifty ended in another state."}, "notes": ["A learned potential took the relaxation's first steps, and DFT finished it. No distortion of lower symmetry was looked for, except any that an order of spins or orbitals brings, so the crystal may be unstable against one.", "The hull is built from a list of measured and predicted phases of these elements, in the same method. Most of those were relaxed by a learned potential and then loosely by DFT, which in a few left the potential's cell as it was.", "The states at the Fermi level are averaged over about 0.1 eV.", "The formation energy is relative to fcc Ca, hcp Mg and hcp Cd."], "caution": "Some of these results are doubtful; see the notes after them.", "structure": {"cell": {"a": 6.146, "c": 9.877}, "sites": [["Ca", "4f", "1/3", "2/3", 0.0598], ["Mg", "6h", 0.8337, 0.6674, 0.25], ["Cd", "2a", 0, 0, 0]], "relaxed_in": "r²SCAN", "before_relaxation": {"source": "a guess, made by putting other elements into another crystal's structure, and relaxing or resizing it with learned potentials", "space_group": "P6_3/mmc", "cell": {"a": 6.184, "c": 9.844}, "sites": [["Ca", "4f", "1/3", "2/3", 0.0601], ["Mg", "6h", 0.8345, 0.669, 0.25], ["Cd", "2a", 0, 0, 0]]}}, "values": {"formation_energy_eV_per_atom": -0.217, "energy_above_hull_meV_per_atom": 0, "cohesive_energy_eV_per_atom": 1.95, "band_gap_eV": 0.0, "states_at_fermi_level_per_eV_per_atom": 0.53, "unenhanced_sommerfeld_coefficient_mJ_per_K2_per_mol_of_atoms": 1.24, "density_g_per_cm3": 2.73, "volume_Å3_per_atom": 26.92, "magnetic_order": "none", "dimensions_of_bonding": 3, "is_polar": false, "nearest_neighbours_Å": {"Mg–Cd": 3.04, "Ca–Mg": 3.54}, "neighbours": {"Ca": "9 Mg (3 at 3.54 and 6 at 3.60 Å), 3 Cd at 3.60 Å and 4 Ca (3 at 3.74 and 1 at 3.76 Å)", "Mg": "2 Cd at 3.04 Å, 4 Mg (2 at 3.07 and 2 at 3.08 Å) and 6 Ca (2 at 3.54 and 4 at 3.60 Å) [icosahedron]", "Cd": "6 Mg at 3.04 Å and 6 Ca at 3.60 Å [icosahedron]"}, "lowest_mixture_of_other_formulas": [{"formula": "CaMg2", "space_group": "P6_3/mmc", "share_of_atoms": 0.5, "formation_energy_eV_per_atom": -0.131, "structure_is_from": "the Materials Project"}, {"formula": "CaMgCd", "space_group": "Amm2", "share_of_atoms": 0.5, "formation_energy_eV_per_atom": -0.277, "structure_is_from": "the Materials Project"}], "energy_above_that_mixture_meV_per_atom": -13}, "notes_on_the_results": {"notes": ["Learned potentials relaxed some other structures of this formula and put them higher, and DFT didn't calculate them, so one may still be lower. The nearest is in space group R-3m, and is estimated to lie about 10 meV per atom higher.", "The relaxed crystal is itself among the listed phases, one built by analogy with a form of Th₂Mg₃Cd.", "No lower state came from starting with parallel or opposed spins."]}, "run_times": {"relaxation_and_ground_state": ["The learned potential PET-MAD, first guess at the structure, which DFT may not use (12 atoms): 10 s on 4 vCPUs (Intel Xeon).", "r²SCAN single point, 8 runs (12 atoms): from 13 s (144 k-points, light settings) to 48 s (144 k-points, spin-polarised, light settings) on 4 vCPUs (Intel Xeon), summing to 3.9 min.", "r²SCAN single point, 2 runs (24 atoms, 72 k-points, spin-polarised, light settings): 19 to 49 s each on 16 vCPUs (Intel Xeon).", "r²SCAN relaxation, 2 runs (12 atoms, 4 steps): 10 s (144 k-points) and 12 s (320 k-points) on 16 vCPUs (Intel Xeon).", "r²SCAN single point with band energies (12 atoms, 196 k-points, bands at 88 k-points): 16 s on 16 vCPUs (Intel Xeon).", "Together these used 44 vCPU-minutes."]}}